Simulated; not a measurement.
{"material": "Hf0.5Zr0.5O2 with Eu on 12.5% of the cation sites and compensating vacancies on 3.12% of the O sites, stress-free", "series": ["Hf0.5Zr0.5O2 with 4 X on cation sites and 2 anion vacancies, in a cell of 32 formula units, stress-free: the element X changes", "Hf0.5Zr0.5O2 with 2n Eu on cation sites and n anion vacancies, in a cell of 32 formula units, stress-free: the number n changes", "Fluorite oxides with 4 Eu on cation sites and 2 anion vacancies, in a cell of 32 formula units, stress-free: the host changes"], "method": "Plane-wave PAW DFT in our DFT code, with static nuclei, in a neutral periodic cell of 32 formula units, Hf14Zr14Eu4O62. Structures were searched with the learned potential PET-MAD, which also proposed the steps, and relaxed on r²SCAN+rVV10's forces at the k-point (¼, ¼, ¼). Values in r²SCAN, PBEsol and LDA are each relaxed again in that functional, on its own lattice, and HSE06's are single points on the r²SCAN+rVV10 structures. Energies, gaps and charges are taken on four k-points that include Γ, after a search for lower electronic states, which also tries spin in the main method, and in the others if the gap is narrow. A gap is between the last filled and the first empty level there, a defect's included. The smooth cutoff is centred at 570 eV, or 510 eV in HSE06. The cell's edges are free and its angles held. The polar phase's long axis is a, its polar and spacer layers alternate along b, and its polar axis is c. Space groups are those of the pure oxides. The starting state was tested for a plateau by relaxing its atoms further, towards 0.001 eV/Å, and then its cell if they moved, and any fall of over 0.5 meV per formula unit was kept. The reversed states and any minimum on a route weren't tested so. The cations are in one fixed quasi-random arrangement. The 4f shell of Eu is held in the core. Coordinations are Hoppe's effective ones, with their weighted bond lengths. The dopants' and vacancies' sites aren't searched again in the reversed state, so it can differ in energy. Uniform reversal is a climbing elastic band on which the rows of anions along c are held in step, as is the ions' net shift along a and b. The atoms are otherwise free. A barrier is its top over the starting state. That top wasn't tested for a second unstable direction, so a lower way may lie beside it. The polarisation is half the charge that a reversal moves along c, by Berry phases. Those phases, and the images' and the reversed state's energies, are at (¼, ¼, ¼). The steepest slope is the field along c at which the band's own path would run downhill throughout. Nothing is relaxed in a field, so it only estimates the intrinsic coercive field. Real films switch by nuclei and moving walls, at lower fields. The free path holds no atoms, and its barrier depends on the cell's size. It was searched with PET-MAD, on which its way between the saddles rests. The other methods have only the saddle that is highest in the main one.", "known_errors": ["The checks against measurements give mean differences, for r²SCAN+rVV10 unless another method is named. Our marks were set beforehand. A value's is in brackets, and changes between compositions or stresses have to be within 50% of their size, with 80% going the right way.", "The polarisation by the tetragonal route, against spontaneous ones inferred from Y-doped HfO2 films: 12% off on 3 values (mark 20%). This met our marks.", "That polarisation, against √3 times the remanent one of (111) HfO2 films with Ce, Y or Zr: 2.1 times as large on 5 values (mark 20%); the changes are 46% off; 2 of 2 go the right way. This missed our marks. A remanent value counts only the part of a film that is polar and switches.", "The steepest slope of a uniform reversal's energy against its polarisation, on the route where it's least, against the coercive fields along c of (111) HfO2 films with Ce, Y or Zr: 7.7 times as large on 5 values (mark 50%). This missed our marks. Films switch by nuclei and moving walls.", "Barriers have no measured values. Other dopants weren't checked, nor the effects of vacancies or strain.", "VASP's r²SCAN+rVV10 differs by 4% on 22 barriers (of 74 meV per formula unit on average).", "In undoped crystals, on 24 barriers (of 106 meV per formula unit on average), the differences from the RPA are 5% for r²SCAN+rVV10, 7% for r²SCAN, 5% for PBEsol, 9% for LDA and 12% for HSE06.", "The free path is searched twice, the second time harder, and the lower sound one is kept. ", "Our DFT code warns that the Berry phases' mesh is coarse, but 2×2×4 k-points changed 15 polarisations by 0.3% at most.", "Another quasi-random arrangement of the dopants changed 48 uniform barriers by 11% on average, and 37 meV per formula unit at most."], "starting_state": {"r²SCAN+rVV10": {"a_b_c_A": [5.271, 5.09, 5.141], "volume_per_cation_site_A3": 34.49, "by_element": {"Eu": {"coordination": 6.8, "bond_A": 2.331, "bader_charge_e": 2.21}, "Hf": {"coordination": 6.5, "bond_A": 2.123, "bader_charge_e": 2.72}, "Zr": {"coordination": 6.5, "bond_A": 2.143, "bader_charge_e": 2.68}, "O": {"coordination": 3.3, "bond_A": 2.147, "bader_charge_e": -1.36}}, "mean_anion_shifts_from_fluorite_A": {"tetragonal_along_a": 0.309, "polar_along_c": 0.239, "antipolar_along_c": 0.232}}, "gap_eV": {"r²SCAN+rVV10": 4.13, "HSE06": 5.26}}, "uniform_reversal": {"by the tetragonal structure": {"motion": "The threefold oxygens go back through their fluorite sites, and the same layers end polar.", "no_band_to_a_reversed_state": "In r²SCAN+rVV10 the reversed state relaxed to a structure nearer to the tetragonal phase. It ended 0.29 Å rms from the pure tetragonal phase, with 1 atom over 0.7 Å from its sites, and 18% of the way to the antipolar phase.", "r²SCAN+rVV10": {"tetragonal_minimum": "a distorted one, in which only 48% of the Hf and Zr that could have eight bonds keep them", "anions'_mean_travel_against_the_cations_A": 0.179, "effective_charge_of_an_anion_over_that_travel_e": -1.95, "images": {"charge_switched_uC_per_cm2": [0.0, 4.3, 8.9, 13.8, 20.2, 26.5, 31.3], "energy_meV_per_formula_unit": [0.0, 6.3, 17.9, 23.6, 17.5, 5.2, -1.6], "largest_force_left_eV_per_A": 0.05}}, "top": {"r²SCAN+rVV10": {"a_b_c_A": [5.216, 5.115, 5.149], "volume_per_cation_site_A3": 34.34, "by_element": {"Eu": {"coordination": 7.1, "bond_A": 2.339, "bader_charge_e": 2.22}, "Hf": {"coordination": 6.4, "bond_A": 2.122, "bader_charge_e": 2.72}, "Zr": {"coordination": 6.5, "bond_A": 2.148, "bader_charge_e": 2.69}, "O": {"coordination": 3.3, "bond_A": 2.15, "bader_charge_e": -1.36}}, "mean_anion_shifts_from_fluorite_A": {"tetragonal_along_a": 0.239, "polar_along_c": 0.151, "antipolar_along_c": 0.118}}, "gap_eV": {"r²SCAN+rVV10": 4.24, "HSE06": 5.37}}}, "with the layers changing roles": {"motion": "The spacer layers turn polar as the polar ones turn into spacers. Halfway is the Pbcn structure, or the tetragonal one where the antipolar shift vanishes.", "no_band_to_a_reversed_state": "In r²SCAN+rVV10 the reversed state relaxed to a structure nearer to the tetragonal phase. It ended 0.29 Å rms from the pure tetragonal phase, with 1 atom over 0.7 Å from its sites, and 18% of the way to the antipolar phase."}, "across the cation planes": {"motion": "The threefold oxygens go on through a plane of cations, by the Pbcm structure. That moves charge the opposite way to the other two routes.", "barrier_meV_per_formula_unit": {"r²SCAN+rVV10": 162.5, "r²SCAN": 170.9, "PBEsol": 160.6, "LDA": 161.3, "HSE06": 188.3}, "polarisation_uC_per_cm2": {"r²SCAN+rVV10": 69.5, "r²SCAN": 70.0, "PBEsol": 69.7, "LDA": 71.1}, "steepest_slope_as_a_field_there_and_back_MV_per_cm": {"r²SCAN+rVV10": [19.9, 28.9], "r²SCAN": [21.2, 30.5], "PBEsol": [21.1, 28.0], "LDA": [20.9, 29.2]}, "reversed_state's_energy_meV_per_formula_unit": {"r²SCAN+rVV10": 27.0, "r²SCAN": 27.5, "PBEsol": 25.1, "LDA": 25.4}, "r²SCAN+rVV10": {"anions'_mean_travel_against_the_cations_A": 0.769, "effective_charge_of_an_anion_over_that_travel_e": -2.01, "images": {"charge_switched_uC_per_cm2": [0.0, 6.7, 15.4, 26.0, 38.4, 52.0, 66.9, 88.1, 106.3, 117.0, 124.7, 132.1, 138.9], "energy_meV_per_formula_unit": [0.0, 7.0, 34.4, 79.1, 124.2, 154.3, 162.4, 148.6, 122.6, 109.4, 80.3, 36.6, 27.0], "largest_force_left_eV_per_A": 0.07}}, "top": {"r²SCAN+rVV10": {"a_b_c_A": [5.302, 5.026, 5.094], "volume_per_cation_site_A3": 33.94, "by_element": {"Eu": {"coordination": 6.6, "bond_A": 2.33, "bader_charge_e": 2.2}, "Hf": {"coordination": 6.0, "bond_A": 2.102, "bader_charge_e": 2.7}, "Zr": {"coordination": 6.3, "bond_A": 2.142, "bader_charge_e": 2.67}, "O": {"coordination": 3.1, "bond_A": 2.127, "bader_charge_e": -1.35}}, "mean_anion_shifts_from_fluorite_A": {"tetragonal_along_a": 0.346, "polar_along_c": 0.608, "antipolar_along_c": 0.606}}, "gap_eV": {"r²SCAN+rVV10": 3.69, "HSE06": 4.78}}}}, "lowest_free_path_found": {"search": "PET-MAD relaxed 2 paths, towards 1 reversed state. The one that was kept, by its r²SCAN+rVV10 top, began as the route across the cation planes, taken by single rows of oxygen. It has 13 high summits in PET-MAD, of which r²SCAN+rVV10 refined 3.", "barrier_meV_per_formula_unit": {"r²SCAN+rVV10": 69.4, "r²SCAN": 66.7, "PBEsol": 63.2, "LDA": 68.5, "HSE06": 67.8}, "r²SCAN+rVV10": {"barrier_eV_per_cell": 2.22, "barrier_over_the_lowest_uniform_one": 0.43, "rows_of_oxygen_at_the_top": {"under a fifth of the way": 1, "on their way": 2, "over four fifths of the way": 5}}, "top": {"r²SCAN+rVV10": {"a_b_c_A": [5.248, 5.103, 5.179], "volume_per_cation_site_A3": 34.67, "by_element": {"Eu": {"coordination": 6.8, "bond_A": 2.328, "bader_charge_e": 2.21}, "Hf": {"coordination": 6.3, "bond_A": 2.117, "bader_charge_e": 2.72}, "Zr": {"coordination": 6.5, "bond_A": 2.144, "bader_charge_e": 2.67}, "O": {"coordination": 3.3, "bond_A": 2.144, "bader_charge_e": -1.36}}, "mean_anion_shifts_from_fluorite_A": {"tetragonal_along_a": 0.227, "polar_along_c": 0.819, "antipolar_along_c": 0.829}}, "gap_eV": {"r²SCAN+rVV10": 4.21, "HSE06": 5.31}}}, "changes": {"from": "Hf0.5Zr0.5O2, stress-free", "the barrier to uniform reversal across the cation planes, in meV per formula unit": {"r²SCAN+rVV10": 14.3, "r²SCAN": 9.1, "PBEsol": 8.2, "LDA": 13.0, "HSE06": 6.8, "methods_agree_on_the_sign": "yes"}, "the barrier on the lowest free path found, in meV per formula unit": {"HSE06": 0.0, "methods_agree_on_the_sign": "too close to tell"}, "the polarisation that reverses across the cation planes, in μC/cm²": {"r²SCAN+rVV10": 2.2, "r²SCAN": 1.5, "PBEsol": 2.7, "LDA": 4.4, "methods_agree_on_the_sign": "yes"}}, "r²SCAN+rVV10_structure_at_the_top_across_the_cation_planes": {"cell_A": [[10.604, 0.0, 0.0], [0.0, 10.053, 0.0], [0.0, 0.0, 10.189]], "fractional_positions": {"Eu": "0.0080 0.0059 0.9813; 0.2445 0.5034 0.2165; 0.5079 0.5081 0.4690; 0.4914 0.7478 0.7377", "Hf": "0.0180 0.0098 0.4869; 0.9819 0.2409 0.7305; 0.0168 0.5113 0.4961; 0.9885 0.7303 0.2300; 0.2527 0.2330 0.4691; 0.2450 0.7281 0.4776; 0.4872 0.2431 0.2205; 0.4899 0.2306 0.7316; 0.5140 0.5140 0.9808; 0.4910 0.7437 0.2120; 0.7339 0.0180 0.7044; 0.7643 0.2268 0.9705; 0.7777 0.2542 0.4716; 0.7653 0.7283 0.9713", "Zr": "0.9850 0.2392 0.2332; 0.0129 0.5095 0.9774; 0.9776 0.7428 0.7376; 0.2350 0.0090 0.2117; 0.2337 0.0121 0.7263; 0.2632 0.2392 0.9640; 0.2367 0.5100 0.7299; 0.2654 0.7482 0.9734; 0.5168 0.0133 0.9902; 0.5265 0.0319 0.4706; 0.7395 0.0065 0.2360; 0.7386 0.5137 0.2412; 0.7304 0.5087 0.7109; 0.7690 0.7425 0.4718", "O": "0.1347 0.1678 0.1072; 0.1257 0.1381 0.3530; 0.1231 0.1524 0.6025; 0.1254 0.1475 0.8454; 0.0482 0.4188 0.1964; 0.2040 0.4235 0.5106; 0.0562 0.4219 0.7144; 0.1876 0.4208 0.9730; 0.1207 0.6601 0.0965; 0.1205 0.6368 0.3563; 0.1188 0.6537 0.6072; 0.1245 0.6421 0.8500; 0.0597 0.9149 0.2147; 0.2168 0.9219 0.4927; 0.0549 0.9256 0.7061; 0.2076 0.9342 0.9891; 0.3775 0.1075 0.1028; 0.3762 0.0985 0.3499; 0.3786 0.1385 0.5935; 0.3826 0.0963 0.8533; 0.3552 0.3449 0.3335; 0.3195 0.3273 0.7677; 0.4237 0.3410 0.0412; 0.3835 0.6118 0.0954; 0.3810 0.6493 0.3518; 0.3614 0.6242 0.6004; 0.3758 0.5874 0.8550; 0.3155 0.8349 0.2050; 0.2937 0.8330 0.7670; 0.4584 0.8254 0.9808; 0.6273 0.1464 0.1057; 0.6253 0.1658 0.3547; 0.6292 0.1697 0.5935; 0.6230 0.1297 0.8497; 0.5663 0.4238 0.2458; 0.7088 0.4347 0.4816; 0.5494 0.4148 0.6989; 0.6711 0.3953 0.9665; 0.6286 0.6378 0.1006; 0.6304 0.6624 0.3462; 0.6333 0.6562 0.5958; 0.6329 0.6306 0.8556; 0.5553 0.9276 0.2571; 0.6997 0.9327 0.4681; 0.5430 0.9480 0.6608; 0.6942 0.9124 0.0098; 0.8677 0.1171 0.1116; 0.8809 0.0927 0.3576; 0.8784 0.1024 0.5984; 0.8602 0.0994 0.8416; 0.8096 0.3283 0.2646; 0.9614 0.3232 0.4735; 0.8071 0.3250 0.7060; 0.9348 0.3232 0.9530; 0.8711 0.6020 0.1015; 0.8835 0.5969 0.3564; 0.8775 0.6078 0.6023; 0.8697 0.5845 0.8454; 0.8152 0.8250 0.2427; 0.9511 0.8270 0.4771; 0.7920 0.8321 0.7311; 0.9420 0.8029 0.9435"}}, "run_times": ["tighter r²SCAN+rVV10 relaxations of the phases in our DFT code, 12 runs (94 atoms): 66 to 112 s each on 8 vCPUs (AMD EPYC 9755).", "one route's r²SCAN+rVV10 relaxations and elastic bands in our DFT code, with starts and steps from PET-MAD, 3 runs (94 atoms): 618 to 1,611 s each on 8 vCPUs (AMD EPYC 9755).", "a search for paths with PET-MAD, and its r²SCAN+rVV10 saddles in our DFT code, 2 runs (94 atoms): 1,183 to 1,192 s each on 16 vCPUs (AMD EPYC 9755).", "r²SCAN+rVV10 single points in our DFT code, with a search for lower electronic states and Bader charges (94 atoms): 2,225 s on 8 vCPUs (AMD EPYC 9755).", "the phases, bands and saddle relaxed again in r²SCAN, in our DFT code, with steps from PET-MAD (94 atoms): 1,504 s on 8 vCPUs (AMD EPYC 9755).", "tighter r²SCAN relaxations of the phases in our DFT code (94 atoms): 371 s on 8 vCPUs (AMD EPYC 9755).", "r²SCAN single points in our DFT code, with a search for lower electronic states (94 atoms): 594 s on 8 vCPUs (AMD EPYC 9755).", "the phases, bands and saddle relaxed again in PBEsol, in our DFT code, with steps from PET-MAD (94 atoms): 856 s on 8 vCPUs (AMD EPYC 9755).", "tighter PBEsol relaxations of the phases in our DFT code (94 atoms): 164 s on 8 vCPUs (AMD EPYC 9755).", "PBEsol single points in our DFT code, with a search for lower electronic states (94 atoms): 335 s on 8 vCPUs (AMD EPYC 9755).", "the phases, bands and saddle relaxed again in LDA, in our DFT code, with steps from PET-MAD (94 atoms): 893 s on 8 vCPUs (AMD EPYC 9755).", "tighter LDA relaxations of the phases in our DFT code (94 atoms): 222 s on 8 vCPUs (AMD EPYC 9755).", "LDA single points in our DFT code, with a search for lower electronic states (94 atoms): 485 s on 8 vCPUs (AMD EPYC 9755).", "HSE06 single points in our DFT code, with a search for lower electronic states (94 atoms): 62 s on one H100.", "r²SCAN+rVV10 single points in our DFT code, with a search for lower electronic states and Berry phases (94 atoms): 1,868 s on 8 vCPUs (AMD EPYC 9755).", "r²SCAN single points in our DFT code, with a search for lower electronic states and Berry phases (94 atoms): 963 s on 8 vCPUs (AMD EPYC 9755).", "PBEsol single points in our DFT code, with a search for lower electronic states and Berry phases (94 atoms): 508 s on 8 vCPUs (AMD EPYC 9755).", "LDA single points in our DFT code, with a search for lower electronic states and Berry phases (94 atoms): 440 s on 8 vCPUs (AMD EPYC 9755).", "r²SCAN+rVV10 single points in our DFT code, with a search for lower electronic states, 2 runs (94 atoms): 251 to 305 s each on 8 vCPUs (AMD EPYC 9755)."]}